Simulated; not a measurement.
{"formula": "Ba5Mn3O12F", "space_group": "P6_3/m", "property": "surface energy and band edges", "of": {"face": "(1 0 -1 0)", "terminations": ["O, with 2 O at 0.30 Å beneath it as cut", "O, with Ba at 0.78 Å beneath it as cut"]}, "method": {"name": "r²SCAN+U (U = 1.7 eV on Mn) on a slab", "program": "dft"}, "notes": ["The cut breaks 11.0 Ba–O (2.72 to 3.05 Å), 2.4 Ba–F (2.58 Å) and 1.2 Mn–O (1.69 Å) bonds per nm², for the two new faces together.", "The slab's two sides differ, so its energy and stress are their means, and any pair of numbers is in the order of the terminations.", "With a U, the d or f electrons at a face may have several states, and no other was sought.", "The slab is bare and stoichiometric. A learned potential (PET-OMat) chose its cut.", "The remaining notes are on the crystal's structure and ground state.", "In our tests on oxides, the gap in r²SCAN with a U missed measured ones by 0.5 eV on average, and was about as often too wide as too narrow.", "r²SCAN+U can choose the wrong magnetic order, or give one to a crystal that really has none."], "caution": "Some of these results are doubtful; see the notes after them.", "values": {"mean_surface_energy_J_per_m2": null, "ionisation_energy_eV": null, "electron_affinity_eV": null}, "structure": {"cell": {"a": 10.369, "c": 7.874}, "sites": [["Ba", "4f", "1/3", "2/3", 0.0013], ["Ba", "6h", 0.2566, 0.0166, 0.25], ["Mn", "6h", 0.0335, 0.6325, 0.25], ["O", "6h", 0.1248, 0.5351, 0.25], ["O", "6h", 0.4811, 0.3276, 0.25], ["O", "12i", 0.0919, 0.7449, 0.0781], ["F", "2a", 0, 0, 0.25]], "relaxed_in": "r²SCAN+U (U = 1.7 eV on Mn)", "starting_structure": "a calculated one from the Materials Project", "slab": {"atoms": 126, "thickness_A": 26.9, "surface_cell": {"a": 7.87, "b": 10.37, "gamma": 90.0}}}, "ground_state": {"method": "r²SCAN+U", "program": "dft", "energy_above_hull_meV_per_atom": 0, "magnetic_order": "ferrimagnetic", "kind_of_order_is_decided_in_this_method": false}, "notes_on_the_results": {"notes": ["As cut, the slab has an electric field inside, from a polar cut or from charge that passes between its sides, and it wasn't relaxed. Another termination of this face needn't have one. Such a field tilts a slab's levels, and makes its energy depend on its thickness. So its figures are unreliable, and none is given as a value.", "The remaining notes are on the crystal's structure and ground state.", "The magnetic order is undecided, since the lowest states are too close to rank with confidence."], "on_the_method": {"known_error": "None applies, since it gives no value."}}, "run_times": {"this_property": ["The learned potential PET-OMat, first guess at the structure, which DFT may not use (42 atoms): 14 s on 4 vCPUs (AMD EPYC).", "The learned potential PET-OMat, screening and relaxations of candidate slabs, 4 runs: from 97 s (at most 96 atoms, 1 face) to 16 min (at most 200 atoms, 8 faces) on 16 vCPUs (AMD EPYC), summing to 28 min.", "r²SCAN+U relaxation in a fixed cell, 6 runs (spin-polarised): from 78 s (42 atoms, 16 k-points, 6 steps) to 9.3 min (126 atoms, 4 k-points, cell with vacuum, 6 steps) on 16 vCPUs (Intel Xeon), summing to 31 min.", "r²SCAN+U single point, 12 runs (spin-polarised): from 41 s (42 atoms, 18 k-points) to 28 min (126 atoms, 6 k-points, cell with vacuum) on 16 vCPUs (Intel Xeon), summing to 78 min.", "r²SCAN+U single point (126 atoms, 42 k-points, spin-polarised, cell with vacuum): 43 min on 32 vCPUs (Intel Xeon).", "r²SCAN+U single point with band energies, 3 runs (spin-polarised): from 48 s (42 atoms, 12 k-points, bands at 1 k-point) to 15 min (126 atoms, 4 k-points, bands at 14 k-points, cell with vacuum) on 16 vCPUs (Intel Xeon), summing to 27 min.", "HSE06 single point with band energies (42 atoms, 12 k-points, bands at 1 k-point, spin-polarised): 83 s on 32 vCPUs (Intel Xeon).", "HSE06 single point, 2 runs (84 atoms, spin-polarised, cell with vacuum): 1.9 h (2 k-points) and 3.8 h (4 k-points) on 32 vCPUs (Intel Xeon).", "r²SCAN+U single point, out of memory (126 atoms, 42 k-points, spin-polarised, cell with vacuum): 13 min on 32 vCPUs (Intel Xeon).", "Together these used 257 vCPU-hours.", "These runs were for 4 cuts of its faces together."]}}